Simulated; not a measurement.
{"formula": "UAuSn", "space_group": "P6_3/mmc", "property": "plasma frequency and Fermi velocity", "method": {"name": "r²SCAN", "program": "The DFT code and BoltzTraP2 26.3.1", "known_error": "In our tests on 28 metals, its plasma frequencies missed the measured ones by 13% in the median and were mostly too high, most of all in the magnets Fe and FeSn, at 1.7 and 2.6 times the measured."}, "notes": ["BoltzTraP2 interpolated the bands from 315 irreducible k-points. The sums over the Fermi surface are at 300 K, without spin–orbit coupling, averaged over magnetic domains. The plasma frequency is Drude's, unscreened. All electrons are taken to have one mean free path λ, which isn't calculated. Correlations that make electrons heavier are left out.", "In reality an actinide's 5f bands are much changed by spin–orbit coupling and by correlation, which are left out, so these figures are only a rough guide wherever those bands reach the Fermi level.", "These are the figures of the magnetic order that is given, and can change much with that order.", "The remaining notes are on the crystal's structure and ground state.", "A partly filled 5f shell has several states in r²SCAN, and a calculation can end in one that is up to 0.1 eV per atom above the lowest, with another gap and another ranking of the magnetic orders. In our tests, r²SCAN's volumes for metals with moments on uranium ran from 4% too small to 7% too large.", "DFT can miss strong correlation in the 5f bands of uranium, so the real states at the Fermi level may be quite different.", "r²SCAN can give a metal moments that are too large, or that the real one lacks, and can choose the wrong order."], "caution": "The crystal's structure or ground state is in some doubt; see the notes after the results.", "values": {"plasma_frequency_eV": 1.74, "rms_fermi_velocity_1e5_m_per_s": 2.96, "resistivity_times_mean_free_path_1e-16_ohm_m2": 51.2, "lowest_plasma_frequency_eV": 1.6, "highest_plasma_frequency_eV": 1.81, "resistivity_times_mean_free_path_along_best_axis_1e-16_ohm_m2": 49.4, "resistivity_times_mean_free_path_along_worst_axis_1e-16_ohm_m2": 55.2}, "structure": {"cell": {"a": 4.746, "c": 7.564}, "sites": [["U", "2a", 0, 0, 0], ["Au", "2c", "1/3", "2/3", 0.25], ["Sn", "2d", "1/3", "2/3", 0.75]], "relaxed_in": "r²SCAN", "starting_structure": "a calculated one from the Materials Project"}, "ground_state": {"method": "r²SCAN", "program": "dft", "energy_above_hull_meV_per_atom": 0, "magnetic_order": "antiferromagnetic"}, "notes_on_the_results": {"notes": ["The plasma frequency is 1.81 eV in the ab plane and 1.60 along c, with a root mean square of 1.74. On their own k-mesh, these sums have 0.33 states per eV and atom at the Fermi level.", "The resistivity times λ is 49.4 × 10⁻¹⁶ Ω m² in the ab plane and 55.2 along c, with a harmonic mean of 51.2.", "The remaining notes are on the crystal's structure and ground state.", "The crystal's relaxation moved far from the starting structure.", "The ground state's moments on uranium are the spins alone, without the orbital moments that spin–orbit coupling brings. The real moments on uranium, and their order, may be quite different, and in many such metals they vanish.", "In its magnetic order, a distortion strains the crystal by up to 0.6% and shifts atoms by up to 0.02 Å, which is averaged out in the structure that is given.", "Spin–orbit coupling takes the ground state's density of states at the Fermi level from 0.34 to 0.44 per eV per atom."]}, "run_times": {"this_property": ["r²SCAN single point with band energies, 5 runs (12 atoms, 320 k-points, spin-polarised): from 68 s (bands at 54 k-points) to 2.3 min (bands at 320 k-points) on 16 vCPUs (AMD EPYC), summing to 8.8 min.", "BoltzTraP2, band interpolation and Boltzmann transport, 3 runs (12 atoms, 16 bands): from 4 s (54 irreducible k-points) to 6 s (315 irreducible k-points) on 4 vCPUs (AMD EPYC), summing to 15 s.", "Together these used 2.4 vCPU-hours."]}}